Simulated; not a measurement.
{"formula": "WTe2", "space_group": "P6_3/mmc", "property": "one free layer's structure and bands, and the energy to peel it off the crystal", "method": {"name": "r²SCAN+rVV10, with HSE06 for the gap that is marked so", "program": "dft", "known_error": "In our tests its exfoliation energies lay within the wide scatter of measurements for three crystals and 35% under the one measurement for a fourth, the gaps of 11 monolayers were on average a fifth narrower than tunnelling spectra give on a substrate (which itself narrows them), and the ionisation energies of three dichalcogenides were within 0.15 eV of the usual values on a substrate, so that with the narrow gaps their affinities came out 0.4 to 0.6 eV too large, while wide-gap BN's ionisation energy was 1.5 eV too small. Those tests were all without HSE06."}, "notes": ["The layer's other figures leave out spin–orbit coupling.", "The shortest contact between the crystal's layers is Te–Te.", "The layer was relaxed with about 14 Å of vacuum between its images, keeping its symmetry, and wasn't tested for distortions or unstable vibrations. Its cell is converged to about 0.3% by its stress, with any steps made between relaxations in fixed cells.", "The space group and the ground state are the bulk crystal's, as are the sizes of the errors in the later notes, though their warnings about the method hold for the layer too.", "The remaining notes are on the crystal's structure and ground state.", "A real form can lie above another if it is made at high pressure or temperature. DFT can also misrank two forms, as r²SCAN puts rutile above anatase, and hcp Co above bcc.", "Without spin–orbit coupling, a narrow gap in r²SCAN+rVV10 of a compound of Sb, Te, Hg or Tl can be too wide as well as too narrow.", "With spin–orbit coupling a gap in r²SCAN+rVV10 is usually too narrow, so it needn't be nearer the real one than the gap without."], "caution": "Some of these results are doubtful; see the notes after them.", "structure": {"free_layer": {"layer_group_in_its_standard_setting": "p-6m2", "cell": {"a": 3.539, "b": 3.539, "gamma": 120.0}, "columns": ["element", "x", "y", "height_Å"], "atoms": [["W", 0.3333, 0.6667, 0.0], ["Te", 0.0, 0.0, -1.798], ["Te", 0.0, 0.0, 1.798]], "relaxed_in": "r²SCAN+rVV10"}, "bulk_crystal": {"cell": {"a": 3.539, "c": 14.211}, "sites": [["W", "2c", "1/3", "2/3", 0.25], ["Te", "4f", "1/3", "2/3", 0.6234]], "relaxed_in": "r²SCAN+rVV10", "starting_structure": "a calculated one from the Materials Project"}}, "values": {"exfoliation_energy_meV_per_Å2": 23.0, "exfoliation_energy_meV_per_atom": 83, "layer_band_gap_eV": 1.18, "layer_gap_is_direct": true, "layer_valence_top_at": "K", "layer_conduction_bottom_at": "K", "layer_band_gap_hse06_eV": 1.48, "layer_band_gap_with_spin_orbit_eV": 0.85, "layer_ionisation_energy_eV": 4.88, "layer_electron_affinity_eV": 3.71, "layer_magnetic_order": "none", "layer_thickness_between_outermost_nuclei_Å": 3.6, "layer_strain_when_freed_percent": 0.0, "layer_spacing_in_the_crystal_Å": 7.11, "shortest_contact_between_layers_Å": 4.06}, "ground_state": {"method": "r²SCAN+rVV10", "program": "dft", "energy_above_hull_meV_per_atom": 30, "magnetic_order": "none"}, "notes_on_the_results": {"notes": ["Where the edges lie is less sure than the gap, since other valleys may come close.", "In HSE06, by the DFT code, at the same positions and without spin–orbit coupling, the layer's gap is 1.48 eV, direct or nearly so. The crystal's gap in HSE06 is 1.24 eV.", "In the DFT code's r²SCAN+rVV10, the layer's gap is 0.85 eV with spin–orbit coupling and 1.18 eV without.", "The remaining notes are on the crystal's structure and ground state.", "The crystal lies 30 meV per atom above another structure of this formula, one from the Materials Project in space group Pmn2_1."]}, "run_times": {"this_property": ["r²SCAN+rVV10 single point, 7 runs: from 4 s to 15 s (both of those: 6 atoms, 243 k-points) on 4 vCPUs (AMD EPYC), summing to 53 s.", "r²SCAN+rVV10 single point (6 atoms, 243 k-points): 9 s on 16 vCPUs (Intel Xeon).", "r²SCAN+rVV10 relaxation in a fixed cell, 2 runs (3 atoms, 81 k-points, cell with vacuum, 3 steps): 13 to 14 s each on 4 vCPUs (AMD EPYC).", "r²SCAN+rVV10 single point with band energies, 4 runs (3 atoms, 49 k-points, cell with vacuum): from 6 s (bands at 12 k-points) to 11 s (bands at 53 k-points) on 4 vCPUs (AMD EPYC), summing to 33 s.", "HSE06 single point with band energies, 2 runs (128 k-points): 43 s (6 atoms, bands at 2 k-points) and 49 s (3 atoms, bands at 3 k-points, cell with vacuum) on 16 vCPUs.", "r²SCAN+rVV10+SOC single point with band energies (3 atoms, 72 k-points, bands at 11 k-points, cell with vacuum): 21 s on 4 vCPUs (AMD EPYC).", "r²SCAN+rVV10+SOC single point with band energies (3 atoms, 72 k-points, with a search for the band edges, cell with vacuum): 22 s on 16 vCPUs (AMD EPYC).", "Together these used 42 vCPU-minutes."]}}